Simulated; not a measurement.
{"formula": "BaLaPuO6", "space_group": "P-31c", "property": "relaxed structure and formation energy", "method": {"name": "r²SCAN+U (U = 1 eV on Pu)", "program": "dft", "known_error": "On 18 oxides and halides of Np and Pu in our tests, each left out of the fit of its elements' energies, it missed measured formation enthalpies by 0.04 eV per atom on average, but, partly against estimated enthalpies, it put some halides 0.05 to 0.27 too low."}, "notes": ["A learned potential took the relaxation's first steps, and DFT finished it. No distortion of lower symmetry was looked for, except any that an order of spins or orbitals brings, so the crystal may be unstable against one.", "The values with spin–orbit coupling rest on a further run, with no atom moved and the spins started along c. All the others leave it out.", "The hull is built from a list of measured and predicted phases of these elements, in the same method. Most of those were relaxed by a learned potential and then loosely by DFT, which in a few left the potential's cell as it was.", "The energies of the metals with a U, and of O₂, F₂ and Cl₂, each have a shift that is fitted to measured formation enthalpies.", "The density takes Pu's mass number as 244.", "The formation energy is relative to bcc Ba, double hcp La, Pu's fitted energy and O₂'s fitted energy.", "Our list of phases has no other structure of this formula, so none was compared.", "The moments on plutonium are the spins alone, without the orbital moment, which opposes the spin and is usually as large or larger. The real moments on plutonium, and their order, may be quite different, or they may vanish.", "Plutonium has no stable isotope, so this crystal is radioactive.", "The formation energy isn't corrected for spin–orbit coupling.", "In our tests on NpO₂ and PuO₂, the gap in r²SCAN+U was 0.9 to 1.4 eV too narrow (against the measured gaps in McCleskey et al., J. Appl. Phys. 113, 013515, 2013).", "With spin–orbit coupling a gap in r²SCAN+U is usually too narrow, so it needn't be nearer the real one than the gap without.", "r²SCAN+U can choose the wrong magnetic order, or give one to a crystal that really has none."], "caution": "Some of these results are doubtful; see the notes after them.", "structure": {"cell": {"a": 6.09, "c": 10.26}, "sites": [["Ba", "2b", 0, 0, 0], ["La", "2c", "1/3", "2/3", 0.25], ["Pu", "2d", "2/3", "1/3", 0.25], ["O", "12i", 0.0493, 0.3975, 0.6446]], "relaxed_in": "r²SCAN+U (U = 1 eV on Pu)", "before_relaxation": {"source": "a calculated one from the Alexandria database", "space_group": "P-31c", "cell": {"a": 6.104, "c": 10.579}, "sites": [["Ba", "2b", 0, 0, 0], ["La", "2c", "1/3", "2/3", 0.25], ["Pu", "2d", "2/3", "1/3", 0.25], ["O", "12i", 0.0471, 0.3965, 0.6467]]}}, "values": {"formation_energy_eV_per_atom": -2.972, "energy_above_hull_meV_per_atom": 105, "band_gap_eV": 2.23, "gap_is_direct": false, "least_direct_gap_eV": 2.26, "density_g_per_cm3": 6.21, "volume_Å3_per_atom": 18.31, "magnetic_order": "ferromagnetic", "kind_of_order_is_decided_in_this_method": false, "net_moment_μB_per_formula_unit": 1.0, "band_gap_with_spin_orbit_eV": 1.77, "dimensions_of_bonding": 3, "is_polar": false, "nearest_neighbours_Å": {"Pu–O": 2.0, "La–O": 2.42, "Ba–O": 2.72}, "neighbours": {"Ba": "6 O at 2.72 Å [BaO₆ octahedron, angles 87 to 93°]", "La": "6 O at 2.42 Å", "Pu": "6 O at 2.00 Å [PuO₆ octahedron, angles 83 to 94°]", "O": "1 Pu at 2.00 Å, 1 La at 2.42 Å and 1 Ba at 2.72 Å"}, "shortest_distances_of_other_pairs_Å": {"La–Pu": 3.52}, "lowest_mixture_of_other_formulas": [{"formula": "BaPuO4", "space_group": "Pbcm", "share_of_atoms": 0.667, "formation_energy_eV_per_atom": -2.996, "structure_is_by_analogy": true}, {"formula": "La2O2(O2)", "space_group": "C2/m", "share_of_atoms": 0.333, "formation_energy_eV_per_atom": -3.24, "structure_is_by_analogy": true}], "energy_above_that_mixture_meV_per_atom": 105}, "notes_on_the_results": {"notes": ["The lowest orders that were compared lie within 1 meV per magnetic atom of each other, so in this method the crystal would order only below about 10 K, if at all, unless other pairs of spins couple more strongly.", "Through its 6 O, Ba shares corners with 6 La and 6 Pu. Through its 6 O, La shares edges with 3 Pu, and corners with 6 Ba. Through its 6 O, Pu shares edges with 3 La, and corners with 6 Ba.", "The magnetic order is undecided, since the lowest states are too close to rank with confidence.", "Occupations of the f shells' natural orbitals, out of 1 for each spin, with U = 1 eV on Pu: Pu, majority 0.99, 0.51 × 3, 0.23, 0.22 × 2 and minority 0.37, 0.35 × 2, 0.20, 0.19 × 2, 0.01. These 5f orbitals are found without spin–orbit coupling, which would mix them, so the real states are combinations of them.", "The electrons with a U may settle in several states, and this is the lowest that a search found in this cell.", "The band gap runs from the top of the valence bands at M in the minority spin to the bottom of the conduction bands at M in the other. The least direct gap within one spin lies at M."]}, "run_times": {"relaxation_and_ground_state": ["The learned potential PET-OMat, first guess at the structure, which DFT may not use (18 atoms): 13 s on 4 vCPUs (AMD EPYC).", "r²SCAN+U single point, 8 runs (18 atoms): from 10 s (48 k-points, light settings) to 96 s (48 k-points, spin-polarised) on 4 vCPUs (Intel Xeon), summing to 7.4 min.", "r²SCAN+U single point, 7 runs (spin-polarised): from 17 s (36 atoms, 32 k-points, light settings) to 86 s (18 atoms, 144 k-points) on 16 vCPUs (Intel Xeon), summing to 6.4 min.", "r²SCAN+U search for the lowest filling of the orbitals, 2 runs (18 atoms, 12 k-points, spin-polarised, light settings): 40 s to 2.9 min each on 4 vCPUs (Intel Xeon).", "r²SCAN+U relaxation (18 atoms, 48 k-points, spin-polarised, 6 steps): 55 s on 16 vCPUs (Intel Xeon).", "r²SCAN+U single point with band energies, 3 runs (18 atoms, 144 k-points, spin-polarised): from 43 s (bands at 23 k-points) to 50 s (bands at 20 k-points) on 16 vCPUs (Intel Xeon), summing to 2.3 min.", "r²SCAN+U single point with band energies (18 atoms, 32 k-points, bands at 9 k-points, spin-polarised): 80 s on 4 vCPUs (Intel Xeon).", "r²SCAN+U+SOC single point with band energies, 2 runs (18 atoms, 32 k-points): 1.8 min (bands at 9 k-points) and 6.6 min (with a search for the band edges over many further k-points) on 16 vCPUs (Intel Xeon).", "Together these used 5.6 vCPU-hours."]}}